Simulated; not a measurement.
{"formula": "BaCaPuO6", "space_group": "P-31c", "property": "band gap", "method": {"name": "HSE06, without phonons or spin–orbit coupling, but for the values that name the coupling", "program": "dft", "known_error": "In our three tests on gaps that end in an empty f level, HSE06 without spin–orbit coupling lay 0 to 1.1 eV above the measured optical gap."}, "notes": ["The change that spin–orbit coupling makes to the gap is from HSE06 made self-consistent with it.", "The remaining notes are on the crystal's structure and ground state.", "The ground state's two gaps alone don't show whether spin–orbit coupling has inverted the bands."], "values": {"band_gap_eV": 2.47, "gap_type": "direct", "valence_top_at": "Γ", "conduction_bottom_at": "Γ", "least_direct_gap_eV": 2.47, "band_gap_with_spin_orbit_eV": 2.03, "least_direct_gap_with_spin_orbit_eV": 2.03}, "structure": {"cell": {"a": 5.849, "c": 10.645}, "sites": [["Ba", "2b", 0, 0, 0], ["Ca", "2c", "1/3", "2/3", 0.25], ["Pu", "2d", "2/3", "1/3", 0.25], ["O", "12i", 0.0455, 0.3978, 0.6481]], "relaxed_in": "r²SCAN", "starting_structure": "a calculated one from the Alexandria database"}, "ground_state": {"method": "r²SCAN", "program": "dft", "energy_above_hull_meV_per_atom": 141, "band_gap_eV": 0.74, "band_gap_with_spin_orbit_eV": 0.42, "magnetic_order": "none"}, "run_times": {"this_property": ["HSE06 single point with band energies, 3 runs (18 atoms): from 62 s (32 k-points, bands at 1 k-point) to 3.1 min (75 k-points, bands at 4 k-points) on 16 vCPUs (Intel Xeon), summing to 5.4 min.", "HSE06+SOC single point (18 atoms, 32 k-points): 7.1 min on 16 vCPUs (AMD EPYC).", "Together these used 3.3 vCPU-hours."]}}